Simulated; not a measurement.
{"material": "amorphous SiO₂/largely crystalline HfO₂ with an oxide layer of 50% Dy and 50% Gd, at 3.6×10¹⁴ cations/cm²", "family": "thinner and thicker dipole layers between amorphous silica and largely crystalline hafnia", "design": {"dopant": "Dy", "codopant": "Gd", "share": 50, "cations": 4}, "added_cations_1e14_per_cm2": {"Dy": 1.81, "Gd": 1.81}, "method": "Learned potentials made this structure. NEP89 quenched the two films, and PET-MAD relaxed them, and then, with every mass set to 25 u, melted the middle of the stack at 5000 K, held it at 3200 K for 4.5 ps, cooled it to 1400 K in 9 ps and then to 100 K, and relaxed it. r²SCAN in VASP at 420 eV (PAW, Γ point, dipole correction) then relaxed it for up to 12 steps, towards 0.12 eV/Å. Atoms tagged 0 stayed where the potentials put them, and those tagged 2 moved as one body. A threshold shift is the vacuum step of a blank, which is the same stack with a layer of HfO₂, less this stack's. The learned potential is poor for open 4f shells, so it melted Y in place of Dy, and only the DFT relaxation tells the two apart. There Dy is trivalent, with its 4f electrons held in the core, so their levels are left out of the gap. The learned potential is poor for open 4f shells, so it melted Y in place of Gd, and only the DFT relaxation tells the two apart. There Gd is trivalent, with its 4f electrons held in the core, so their levels are left out of the gap. Our DFT code has no PAW file of Eu, Gd or Yb with 4f in the core, so VASP calculated these cells. The undoped ones are our DFT code's. The blank's layer has as many cations as this one. What HSE06 adds to the blank is taken from a blank with eight. No cell was tested for whether bonds still join the silica to the hafnia.", "check_against_measurements": "At this dose the method failed its check. With La, Al and Y, mean shifts from the blank were 0.165 V off, where predicting no shift gives 0.166, though the three came out in the measured order. From the stack with no layer, which wasn't the check's zero, they were 0.05 V off. The measured values were interpolated or scaled from other doses, and the other elements and quantities are unchecked at this one. Measured with Dy alone, in other stacks: about −0.25 V from a 1 nm cap, of which an unknown share reached the interface (Van Elshocht et al., Journal of Vacuum Science and Technology B 27, 209, 2009). Measured with Gd alone, in other stacks: about −0.35 V from a cap of unknown dose, though +0.11 V without the gate's silicon overlayer (Caraveo-Frescas et al., Applied Physics Letters, 2012).", "limits": "There is no silicon channel, gate metal or fixed charge, and the layer was put at the interface by hand. The potentials have no explicit long-range electrostatics. PET-MAD's energies favour large dipoles more than r²SCAN's do, so it probably exaggerates differences between layers. The slab's free faces can set its gap. The melt's height is fixed by an assumed volume for each oxide, which the added thickness mostly repeats.", "note": "This is one small glass. Its step scatters from glass to glass by 0.6 to 1.2 V, depending on the layer, so only the mean of many is a prediction. A state's shares are of its weight inside VASP's PAW spheres, and another division would give other shares.", "caution": "Some of these results are doubtful; see the notes after them.", "zero_of_the_shifts": "The blank only adds HfO₂ to HfO₂, which should shift nothing, yet its vacuum step lies 0.21 ± 0.05 V from that of the stack with no layer, for an unknown cause. So the zero of these shifts is unsure by about that much, and those from the blank were mostly more negative than the measured ones.", "threshold_shift_of_all_cells_V": {"mean": -0.305, "standard_error": 0.072, "cells": 127, "mean_from_the_stack_with_no_layer": -0.09}, "r2SCAN": {"vacuum_step_hafnia_less_silica_eV": -1.458, "slab_gap_eV": 3.99, "highest_filled_state_shares": {"O": 0.96, "Si": 0.01, "Hf": 0.02, "Gd": 0.01, "Dy": 0.01}, "lowest_empty_state_shares": {"O": 0.14, "Si": 0.0, "Hf": 0.86, "Gd": 0.0, "Dy": 0.0}, "threshold_shift_V": -0.427, "largest_force_left_eV_per_angstrom": 0.093, "dopants": {"Dy": {"effective_coordination_number": 4.23, "oxygen_bond_angstrom": 2.2, "share_of_its_oxygens_on_Si": 0.6, "share_of_its_oxygens_on_Hf": 0.6}, "Gd": {"effective_coordination_number": 4.98, "oxygen_bond_angstrom": 2.267, "share_of_its_oxygens_on_Si": 0.5, "share_of_its_oxygens_on_Hf": 0.6}}, "Si_O_Si_bridges": 39, "oxygens_on_one_Si": 19, "O_O_bonds": 0}, "structure_from_the_learned_potentials": {"cell_angstrom": [10.5, 10.5, 29.0], "elements": "O O Si O Si Si Si O O O O Si O O O O O O O Si O Si O Si O Si Si O O Si O Si O O O O O Si O O Si O Si Si O O Si O O O O Si Si O O O Si O Si O O O O O O O O Si O Si Si O Hf O O Hf O Hf O O Hf O Hf O O O O O Hf Hf O O Hf O O O O Hf O O Hf O O O O O O O Hf Hf O O O O Hf O Hf O Hf Hf O O Hf Hf Hf O O Hf O O Hf O Hf O O O O Hf O Hf O O O O Gd Dy O O O Gd Dy O O O", "tags": "0111000110110110100101010110110110111100010001011111101100011000100111012211111112222121122112112121121111221221212222211222112122222111221121211111111111", "positions_angstrom": [[1.367, 3.552, 9.386], [2.785, 5.354, 10.754], [7.016, 4.693, 9.794], [3.359, 3.231, 14.268], [2.68, 0.043, 7.591], [1.785, 3.06, 7.89], [7.221, 2.867, 6.275], [6.877, 0.548, 13.666], [6.951, 8.751, 11.692], [1.906, 1.447, 7.823], [6.47, 0.837, 11.17], [3.174, 6.559, 11.803], [5.672, 4.278, 8.978], [8.276, 9.421, 19.937], [1.864, 6.86, 12.691], [3.459, 10.0, 8.937], [1.178, 2.221, 16.361], [0.466, 3.497, 6.965], [2.461, 7.602, 8.917], [10.085, 2.34, 16.577], [6.526, 1.433, 5.874], [0.521, 0.806, 13.323], [8.234, 2.994, 7.627], [7.426, 10.038, 10.906], [9.153, 5.465, 6.897], [6.494, 3.325, 16.544], [10.333, 3.784, 12.921], [6.089, 9.77, 7.108], [9.002, 10.368, 11.135], [6.012, 1.371, 12.616], [8.081, 5.749, 9.216], [10.418, 9.599, 11.146], [0.446, 4.422, 11.573], [5.876, 3.805, 6.488], [10.008, 0.064, 14.353], [0.942, 0.058, 11.942], [4.35, 6.132, 12.753], [1.839, 4.044, 10.857], [10.291, 7.312, 8.21], [7.688, 7.738, 7.685], [4.943, 3.433, 7.799], [10.366, 2.184, 12.803], [8.811, 6.591, 8.018], [9.366, 3.856, 6.745], [3.839, 0.305, 6.443], [3.72, 7.972, 11.034], [5.399, 0.698, 6.84], [2.566, 2.846, 11.729], [0.374, 4.438, 14.242], [5.001, 3.886, 16.368], [7.085, 6.625, 14.659], [0.725, 7.756, 13.362], [7.398, 3.893, 11.971], [5.242, 8.067, 8.898], [7.754, 3.38, 10.46], [6.604, 6.194, 18.04], [3.756, 8.474, 9.469], [8.5, 3.417, 5.355], [6.584, 8.789, 8.275], [4.406, 1.233, 12.824], [6.69, 5.29, 11.369], [1.533, 9.385, 7.295], [3.312, 3.668, 7.588], [7.314, 9.8, 9.324], [6.371, 2.967, 12.766], [0.505, 9.265, 9.687], [5.182, 1.82, 8.03], [8.664, 0.07, 18.64], [8.693, 4.242, 12.878], [3.107, 2.172, 13.103], [1.046, 8.33, 8.473], [7.894, 9.296, 15.76], [8.396, 9.632, 22.11], [4.898, 0.568, 23.637], [1.527, 1.698, 19.257], [6.085, 7.612, 16.071], [1.362, 7.092, 18.877], [4.701, 5.296, 18.091], [1.358, 9.328, 20.066], [4.447, 6.637, 16.66], [10.466, 2.829, 19.586], [10.144, 5.5, 21.829], [1.392, 4.381, 22.114], [3.146, 0.244, 21.826], [3.145, 5.492, 21.819], [8.518, 6.822, 19.532], [10.146, 0.25, 21.818], [7.616, 4.44, 16.262], [8.372, 5.204, 18.169], [6.646, 6.968, 23.211], [1.394, 0.566, 23.639], [3.392, 9.227, 17.669], [5.016, 10.474, 18.176], [1.392, 3.008, 23.588], [1.414, 4.149, 20.069], [3.945, 0.99, 16.529], [4.891, 3.01, 23.592], [8.1, 0.708, 15.173], [3.144, 2.966, 21.632], [10.035, 7.14, 14.253], [6.934, 2.283, 19.684], [8.393, 5.82, 23.645], [5.022, 8.612, 14.735], [8.451, 3.997, 19.967], [6.212, 8.785, 17.796], [7.039, 0.574, 18.443], [10.145, 8.223, 21.632], [6.645, 8.221, 21.628], [6.549, 7.788, 19.495], [10.146, 6.97, 23.216], [4.895, 5.819, 23.634], [9.346, 6.465, 16.916], [10.146, 2.974, 21.631], [6.682, 3.512, 18.2], [3.146, 6.965, 23.207], [3.145, 8.218, 21.623], [10.147, 1.716, 23.212], [6.647, 0.249, 21.82], [6.646, 1.714, 23.216], [3.121, 2.877, 19.593], [8.898, 1.4, 19.666], [8.397, 0.567, 23.638], [1.395, 9.632, 22.11], [3.146, 1.715, 23.216], [10.238, 8.026, 19.536], [9.851, 3.539, 17.724], [8.395, 8.262, 23.584], [2.948, 8.203, 19.382], [4.895, 8.26, 23.581], [8.397, 3.008, 23.586], [4.895, 4.377, 22.113], [6.646, 5.496, 21.822], [8.396, 4.384, 22.116], [4.858, 1.648, 19.338], [4.73, 4.241, 19.98], [4.603, 6.908, 19.444], [1.398, 8.26, 23.582], [4.897, 9.631, 22.11], [4.904, 9.435, 19.947], [3.112, 2.767, 16.165], [1.398, 5.819, 23.64], [9.293, 0.983, 17.188], [6.64, 2.97, 21.635], [9.736, 9.337, 18.079], [3.245, 9.624, 15.359], [9.868, 8.536, 15.941], [6.661, 1.832, 16.058], [3.064, 3.935, 17.864], [1.444, 8.71, 14.521], [9.039, 5.358, 14.95], [6.071, 7.281, 12.856], [9.2, 2.522, 15.258], [2.076, 1.076, 13.881], [10.369, 8.295, 12.082]]}, "structure_after_r2SCAN": {"cell_angstrom": [10.5, 10.5, 29.0], "elements": "O O Si O Si Si Si O O O O Si O O O O O O O Si O Si O Si O Si Si O O Si O Si O O O O O Si O O Si O Si Si O O Si O O O O Si Si O O O Si O Si O O O O O O O O Si O Si Si O Hf O O Hf O Hf O O Hf O Hf O O O O O Hf Hf O O Hf O O O O Hf O O Hf O O O O O O O Hf Hf O O O O Hf O Hf O Hf Hf O O Hf Hf Hf O O Hf O O Hf O Hf O O O O Hf O Hf O O O O Gd Dy O O O Gd Dy O O O", "tags": "0111000110110110100101010110110110111100010001011111101100011000100111012211111112222121122112112121121111221221212222211222112122222111221121211111111111", "positions_angstrom": [[1.367, 3.552, 9.386], [2.733, 5.39, 10.81], [6.999, 4.725, 9.812], [3.338, 3.296, 14.341], [2.68, 0.043, 7.591], [1.785, 3.06, 7.89], [7.221, 2.867, 6.275], [6.93, 0.675, 13.725], [6.915, 8.776, 11.703], [1.906, 1.447, 7.823], [6.447, 0.849, 11.216], [3.149, 6.6, 11.841], [5.672, 4.278, 8.978], [8.176, 9.652, 20.054], [1.861, 6.935, 12.755], [3.459, 10.0, 8.937], [1.137, 2.423, 16.466], [0.466, 3.497, 6.965], [2.461, 7.602, 8.917], [10.043, 2.546, 16.695], [6.526, 1.433, 5.874], [0.49, 0.885, 13.38], [8.234, 2.994, 7.627], [7.405, 10.054, 10.91], [9.153, 5.465, 6.897], [6.427, 3.512, 16.64], [10.292, 3.869, 12.945], [6.089, 9.77, 7.108], [8.984, 10.376, 11.126], [6.018, 1.431, 12.657], [8.081, 5.749, 9.216], [10.416, 9.64, 11.151], [0.391, 4.422, 11.554], [5.876, 3.805, 6.488], [9.984, 0.2, 14.47], [0.883, 0.141, 11.981], [4.342, 6.195, 12.785], [1.806, 4.061, 10.871], [10.291, 7.312, 8.21], [7.688, 7.738, 7.685], [4.943, 3.433, 7.799], [10.314, 2.264, 12.895], [8.811, 6.591, 8.018], [9.366, 3.856, 6.745], [3.839, 0.305, 6.443], [3.691, 8.0, 11.04], [5.399, 0.698, 6.84], [2.545, 2.893, 11.783], [0.369, 4.568, 14.227], [4.924, 4.056, 16.472], [7.088, 6.828, 14.757], [0.736, 7.853, 13.427], [7.375, 3.97, 11.994], [5.242, 8.067, 8.898], [7.749, 3.427, 10.496], [6.498, 6.369, 18.219], [3.756, 8.474, 9.469], [8.5, 3.417, 5.355], [6.584, 8.789, 8.275], [4.411, 1.301, 12.909], [6.658, 5.346, 11.369], [1.533, 9.385, 7.295], [3.312, 3.668, 7.588], [7.314, 9.8, 9.324], [6.345, 3.033, 12.77], [0.505, 9.265, 9.687], [5.182, 1.82, 8.03], [8.56, 0.29, 18.74], [8.654, 4.334, 12.918], [3.099, 2.238, 13.166], [1.046, 8.33, 8.473], [7.852, 9.494, 15.888], [8.268, 9.849, 22.217], [4.77, 0.785, 23.744], [1.412, 1.938, 19.378], [6.106, 7.818, 16.17], [1.244, 7.344, 18.985], [4.585, 5.529, 18.171], [1.227, 9.556, 20.183], [4.453, 6.843, 16.711], [10.348, 3.045, 19.709], [10.015, 5.717, 21.935], [1.264, 4.598, 22.221], [3.018, 0.461, 21.932], [3.016, 5.709, 21.926], [8.415, 7.054, 19.627], [10.018, 0.466, 21.924], [7.518, 4.671, 16.394], [8.276, 5.419, 18.287], [6.518, 7.185, 23.317], [1.266, 0.783, 23.745], [3.297, 9.434, 17.812], [4.915, 10.683, 18.313], [1.263, 3.225, 23.695], [1.294, 4.367, 20.18], [3.896, 1.19, 16.661], [4.763, 3.227, 23.699], [8.085, 0.899, 15.269], [3.016, 3.183, 21.739], [10.051, 7.274, 14.36], [6.806, 2.486, 19.801], [8.265, 6.037, 23.751], [5.049, 8.783, 14.816], [8.337, 4.226, 20.081], [6.108, 8.981, 17.913], [6.926, 0.788, 18.544], [10.016, 8.44, 21.738], [6.517, 8.438, 21.734], [6.419, 7.986, 19.608], [10.018, 7.187, 23.323], [4.767, 6.036, 23.74], [9.255, 6.668, 17.023], [10.018, 3.19, 21.737], [6.61, 3.662, 18.294], [3.018, 7.182, 23.314], [3.017, 8.434, 21.73], [10.018, 1.933, 23.319], [6.519, 0.466, 21.927], [6.518, 1.931, 23.322], [3.0, 3.124, 19.699], [8.782, 1.627, 19.767], [8.268, 0.784, 23.745], [1.267, 9.848, 22.216], [3.017, 1.932, 23.323], [10.117, 8.263, 19.653], [9.779, 3.751, 17.836], [8.266, 8.479, 23.69], [2.82, 8.436, 19.515], [4.766, 8.477, 23.688], [8.269, 3.225, 23.692], [4.766, 4.594, 22.22], [6.518, 5.713, 21.929], [8.267, 4.6, 22.222], [4.743, 1.859, 19.457], [4.611, 4.464, 20.079], [4.454, 7.13, 19.502], [1.269, 8.477, 23.689], [4.768, 9.848, 22.216], [4.791, 9.643, 20.07], [3.08, 2.951, 16.256], [1.269, 6.036, 23.746], [9.217, 1.202, 17.295], [6.512, 3.187, 21.741], [9.615, 9.545, 18.178], [3.223, 9.747, 15.476], [9.811, 8.685, 16.028], [6.636, 2.043, 16.089], [2.989, 4.139, 17.953], [1.449, 8.846, 14.555], [9.024, 5.465, 15.04], [6.007, 7.42, 12.982], [9.164, 2.739, 15.364], [2.051, 1.148, 13.924], [10.383, 8.358, 12.126]]}, "notes_on_the_results": {"known_limit": "Where our DFT code holds a lanthanide's 4f shell in the core, it uses pslibrary's PAW files with an added f projector. That projector was set by agreement with VASP, so a repeat in VASP isn't wholly independent. "}, "run_times": ["melt and quench of 2 cells with the learned potential PET-MAD, 64 runs (154 atoms): 1,922 to 4,210 s each on 4 vCPUs (AMD EPYC, Intel Xeon).", "r²SCAN relaxation in VASP, 128 runs (154 atoms): 624 to 10,352 s each on 16 vCPUs (AMD EPYC, Intel Xeon).", "HSE06 single point in VASP, 4 runs (154 atoms): 999 to 1,909 s each on 16 vCPUs (AMD EPYC, Intel Xeon)."]}